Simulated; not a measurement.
{"material": "P4₂/mnm V₈N(110) on I4/m Ti₅Te₄(110)", "family": "joints between two conductors", "design": {"substrate": "Ti5Te4", "film": "V8N", "fit": 1}, "method": "One abrupt interface between two stoichiometric slabs in vacuum, at 0 K, with the film strained to the substrate. Indices are on the axes of each space group's standard setting. Each crystal was relaxed beforehand in r²SCAN+rVV10 in VASP. The learned potential PET-MAD ranked its faces and endings, and with D3 chose the arrangement, and but for magnetic metals and some other magnets set the film's thinning and inner displacements and each slab's far face, which DFT holds as they are. r²SCAN+rVV10 in our DFT code (PAW, 480 eV, dipole correction) relaxed up to 6 Å on each side of the interface, and the same atoms of each slab alone, for up to three pairs of endings. The values are those of the pair with the highest work of separation less the cost of its two cuts, which is the potential's less what the bare slabs gain in DFT.", "check_against_measurements": {"summary": "The works were compared with published values for 30 pairs. The 6 pairs of solid elements, whose values rest on estimated surface energies, were 0.27 J/m² off (root mean square), but the 24 of a metal on a carbide, nitride or boride, mostly measured as liquid drops and then raised by 28% (the median by which the solid metals' calculated surface energies exceed their liquids' measured surface tensions), were 1.3 J/m² too high on average, and their differences hardly beat predicting none (1.15 against 1.26 J/m²). The work functions of 41 faces, nearly all of elements, were 0.31 eV off, and 0.11 eV too low on average. Works between other compounds, and the distance, are unchecked. About a fifth of the library was added after this comparison: most of its magnets, ordered alloys and semimetals, every crystal of over 24 atoms, and those with Pr, Nd or a noble gas.", "properties": {"work of separation": {"bar": "missed, with an error in a change of 1.18 J/m², against a bar of 0.45 and 1.44 for predicting no change", "least_change_taken_as_resolved": "1.45 J/m²"}, "contact potential": {"bar": "missed, with an error in a change of 0.41 eV, against a bar of 0.30 and 0.82 for predicting no change", "least_change_taken_as_resolved": "0.45 eV"}}}, "warnings": ["Nothing tests how far the two crystals would react in time, or whether this interface could be grown. Other faces, endings or oxygen contents can give very different values."], "substrate": {"formula": "Ti5Te4", "space_group": "I4/m", "lattice_lengths_A": [10.152, 10.152, 3.738], "face": "(110)", "cells_in_the_ending": 1, "outer_planes_before_relaxing": "TiTe, Te at 0.8 Å, Ti at 2.0 Å, Ti at 2.4 Å", "on_the_relaxed_bare_face": "each element's outermost atom lies at a depth of 0.0 Å for Te and 0.6 Å for Ti", "bare_work_function_eV": 3.82}, "film": {"formula": "V8N", "space_group": "P4_2/mnm", "lattice_lengths_A": [8.673, 8.673, 2.954], "face": "(110)", "cells_in_the_ending": 1, "outer_planes_before_relaxing": "V₂, V at 0.3 Å, V₄ at 1.5 Å, V at 2.6 Å (the cut goes through a plane of V₃, and leaves it partly filled, with V₂)", "on_the_relaxed_bare_face": "each element's outermost atom lies at a depth of 0.0 Å for V and 4.4 Å for N", "note": "The lattice lengths are the unstrained crystal's, and the bare levels the strained film's.", "bare_work_function_eV": 3.83}, "fit": "3 cells of V₈N(110) on 4 of Ti₅Te₄(110), with [001] along [1-13], in 107.3 Å² and 180 atoms; the film is strained by +2.8% and −4.0% in the plane and +0.7% along its normal", "values": {"work_of_separation_J_per_m2": 2.14, "shortest_distance_across_A": 2.56, "contact_potential_eV": 0.01}, "standard_errors": {}, "definitions": {"work_of_separation_J_per_m2": "The energy to part the interface into two relaxed slabs, with the film still strained.", "shortest_distance_across_A": "The shortest distance between an atom of the substrate and one of the film.", "contact_potential_eV": "The film's work function less the substrate's, on the bare faces that join."}, "search": ["the learned potential PET-MAD, with D3's dispersion, relaxed 30 placings of 3 pairs of endings, and has a work of separation of 2.56 J/m² for this one", "Ti₅Te₄ ends, before relaxing and in one cell of its face, in TiTe, Te at 0.8 Å, Ti at 2.0 Å, Ti at 2.4 Å", "V₈N ends, before relaxing and in one cell of its face, in V₂, V at 0.3 Å, V₄ at 1.5 Å, V at 2.6 Å (the cut goes through a plane of V₃, and leaves it partly filled, with V₂)"], "other_endings": ["in the same DFT with V₈N ending in V₃, V₄N₂ at 1.6 Å, V₃ at 3.1 Å, which ranks 0.22 J/m² behind: contact potential −0.16 eV and work of separation 2.09 J/m², with a bare work function of 3.65 eV for V₈N and V–Ti nearest across (its joined cell's furthest atom, of V, moved 0.45 Å)", "in the same DFT with V₈N ending in V, V₄N₂ at 1.4 Å, V₃ at 2.9 Å (the cut goes through a plane of V₃, and leaves it partly filled, with V), which ranks 0.30 J/m² behind: contact potential +0.20 eV and work of separation 1.86 J/m², with a bare work function of 4.01 eV for V₈N and N–Ti nearest across (its joined cell's furthest atom, of Ti, moved 0.59 Å)"], "bonding": "shortest distance across 2.56 Å (V–Ti, the film's atom first); contacts within 1.17 times their covalent radii and 0.7 Å of both atoms' shortest: V–Ti 14.9 per nm² at 2.56–3.38 Å, V–Te 25.2 per nm² at 2.56–3.36 Å", "structure": {"cell_A": [[5.606, 7.179, 0.0], [-9.344, 7.179, 0.0], [0.0, 0.0, 38.4]], "symbols": "Te Ti Te Ti Ti Ti Te Ti Te Te Ti Te Ti Ti Ti Te Ti Te Te Ti Te Ti Ti Ti Te Ti Te Te Ti Te Ti Ti Ti Te Ti Te Te Ti Te Ti Ti Ti Te Ti Te Te Ti Te Ti Ti Ti Te Ti Te Te Ti Te Ti Ti Ti Te Ti Te Te Ti Te Ti Ti Ti Te Ti Te V V V V V N N V V V V V V V V V V V V V V V V N N V V V V V V V V V V V V V V V V N N V V V V V V V V V V V V V V V V N N V V V V V V V V V V V V V V V V N N V V V V V V V V V V V V V V V V N N V V V V V V V V V V V", "substrate_atoms": 72, "positions_from_the_learned_potential_A": [[-3.74, 12.77, 6.64], [-3.74, 7.56, 7.17], [-1.87, 9.58, 7.42], [-1.87, 12.07, 8.62], [-5.61, 7.14, 9.13], [-3.74, 9.4, 9.5], [-3.74, 11.9, 10.68], [-7.48, 6.72, 11.29], [-1.87, 8.77, 11.49], [-1.87, 12.77, 13.82], [-1.87, 7.63, 14.02], [-3.74, 9.62, 14.58], [-3.76, 12.11, 15.79], [-3.88, 7.2, 16.19], [-1.93, 9.42, 16.68], [-1.93, 11.92, 17.89], [-3.53, 14.12, 18.31], [-3.94, 8.75, 18.54], [-5.61, 5.59, 6.64], [-0.0, 7.56, 7.17], [1.87, 9.58, 7.42], [-3.74, 4.89, 8.62], [-1.87, 7.14, 9.13], [0.0, 9.4, 9.5], [-5.61, 4.72, 10.68], [-3.74, 6.72, 11.29], [1.87, 8.77, 11.49], [-3.74, 5.59, 13.82], [1.87, 7.63, 14.02], [-0.04, 9.62, 14.59], [-5.68, 4.92, 15.78], [0.03, 7.21, 16.18], [1.8, 9.49, 16.62], [-3.82, 4.82, 17.76], [-5.82, 6.71, 18.49], [-0.03, 8.73, 18.58], [1.87, 5.59, 6.64], [-7.48, 7.56, 7.17], [-5.61, 9.58, 7.42], [3.74, 4.89, 8.62], [-3.74, 14.32, 9.13], [-7.47, 9.4, 9.5], [1.87, 4.72, 10.68], [3.74, 6.72, 11.29], [-5.61, 8.77, 11.49], [3.74, 5.59, 13.82], [-5.61, 7.63, 14.02], [1.89, 2.46, 14.56], [1.96, 4.94, 15.87], [-7.43, 7.24, 16.24], [-5.61, 9.62, 16.6], [-5.44, 12.11, 18.0], [1.94, 6.86, 18.32], [-7.29, 8.94, 18.66], [-1.87, 5.59, 6.64], [3.74, 7.56, 7.17], [-0.0, 2.4, 7.42], [0.0, 4.89, 8.62], [1.87, 7.14, 9.13], [-1.87, 2.22, 9.5], [-1.87, 4.72, 10.68], [-0.0, 6.72, 11.29], [-0.0, 1.59, 11.49], [0.0, 5.59, 13.82], [-0.0, 0.45, 14.02], [-1.84, 2.45, 14.63], [-1.83, 4.96, 15.81], [3.83, 7.2, 16.18], [0.17, 2.37, 16.67], [0.05, 4.85, 17.93], [-1.93, 6.76, 18.22], [-1.84, 1.75, 18.39], [-2.75, 12.61, 31.76], [-5.89, 5.44, 30.66], [0.4, 0.64, 30.66], [-3.74, 3.82, 30.5], [-1.75, 2.27, 30.49], [1.93, 9.03, 30.83], [-7.41, 6.63, 30.58], [-2.74, 12.62, 29.23], [4.24, 7.26, 29.04], [-0.38, 10.79, 29.03], [1.93, 9.03, 28.77], [-8.62, 7.56, 27.63], [-6.21, 5.71, 27.63], [-1.55, 2.13, 27.49], [-3.93, 3.96, 27.49], [-2.74, 12.62, 26.42], [4.31, 7.2, 26.1], [-0.45, 10.86, 26.1], [1.93, 9.03, 25.87], [-1.26, 1.88, 24.51], [-4.23, 4.22, 24.51], [-8.47, 7.45, 24.49], [-6.36, 5.84, 24.49], [-2.73, 12.62, 24.5], [-2.75, 3.05, 24.51], [1.93, 9.01, 23.14], [-0.42, 10.97, 22.88], [4.3, 7.1, 22.89], [-2.77, 12.66, 22.56], [-3.87, 4.03, 21.57], [-1.64, 2.06, 21.62], [-6.13, 5.81, 21.25], [-8.64, 7.52, 21.14], [1.96, 9.02, 20.32], [-0.04, 11.12, 19.89], [4.04, 6.95, 20.14], [-6.48, 7.83, 31.76], [-4.02, 7.83, 30.66], [2.27, 3.04, 30.66], [-1.88, 6.21, 30.5], [0.12, 4.66, 30.49], [-1.81, 4.24, 30.83], [-5.55, 9.02, 30.58], [-6.48, 7.83, 29.23], [0.5, 2.47, 29.04], [-4.12, 6.01, 29.03], [-1.81, 4.24, 28.77], [-6.75, 9.96, 27.63], [-4.34, 8.1, 27.63], [0.32, 4.52, 27.49], [-2.06, 6.35, 27.49], [-6.48, 7.83, 26.42], [0.57, 2.42, 26.1], [-4.19, 6.07, 26.1], [-1.81, 4.24, 25.87], [0.6, 4.27, 24.51], [-2.36, 6.61, 24.51], [-6.6, 9.84, 24.48], [-4.5, 8.23, 24.49], [-6.48, 7.84, 24.5], [-0.88, 5.43, 24.5], [-1.84, 4.25, 23.13], [-4.15, 6.17, 22.9], [0.52, 2.34, 22.87], [-6.47, 7.82, 22.58], [-2.01, 6.44, 21.52], [0.21, 4.48, 21.59], [-4.34, 8.26, 21.28], [-6.86, 9.85, 21.33], [-2.02, 4.26, 20.01], [-3.89, 6.26, 20.06], [0.03, 2.61, 20.03], [-4.61, 10.22, 31.76], [-2.15, 10.23, 30.66], [4.14, 5.43, 30.66], [-0.01, 8.61, 30.5], [1.99, 7.05, 30.49], [0.06, 6.63, 30.83], [-3.68, 11.42, 30.58], [-4.61, 10.22, 29.23], [2.37, 4.86, 29.04], [-2.25, 8.4, 29.03], [0.06, 6.63, 28.77], [-4.88, 12.35, 27.63], [-2.47, 10.49, 27.63], [2.19, 6.91, 27.49], [-0.19, 8.75, 27.49], [-4.61, 10.22, 26.42], [2.44, 4.81, 26.1], [-2.32, 8.46, 26.1], [0.06, 6.63, 25.87], [2.47, 6.65, 24.5], [-0.48, 9.01, 24.51], [-4.73, 12.24, 24.48], [-2.62, 10.63, 24.48], [-4.61, 10.23, 24.5], [0.99, 7.82, 24.51], [0.05, 6.62, 23.13], [-2.27, 8.56, 22.93], [2.43, 4.72, 22.88], [-4.59, 10.23, 22.58], [-0.11, 8.83, 21.58], [2.11, 6.8, 21.52], [-2.36, 10.78, 21.32], [-4.94, 12.09, 21.23], [0.01, 6.55, 20.17], [-2.06, 8.72, 20.27], [2.07, 4.59, 20.0]], "relaxed_positions_A": [[-3.74, 12.77, 6.64], [-3.74, 7.56, 7.17], [-1.87, 9.58, 7.42], [-1.87, 12.07, 8.62], [-5.61, 7.14, 9.13], [-3.74, 9.4, 9.5], [-3.74, 11.9, 10.68], [-7.48, 6.72, 11.29], [-1.87, 8.77, 11.49], [-1.87, 12.77, 13.82], [-1.87, 7.63, 14.02], [-3.72, 9.61, 14.57], [-3.76, 12.09, 15.81], [-3.9, 7.2, 16.17], [-1.95, 9.4, 16.68], [-1.9, 11.89, 17.84], [-3.46, 14.08, 18.39], [-3.95, 8.73, 18.55], [-5.61, 5.59, 6.64], [-0.0, 7.56, 7.17], [1.87, 9.58, 7.42], [-3.74, 4.89, 8.62], [-1.87, 7.14, 9.13], [0.0, 9.4, 9.5], [-5.61, 4.72, 10.68], [-3.74, 6.72, 11.29], [1.87, 8.77, 11.49], [-3.74, 5.59, 13.82], [1.87, 7.63, 14.02], [-0.02, 9.6, 14.63], [-5.64, 4.91, 15.77], [0.05, 7.2, 16.19], [1.83, 9.5, 16.66], [-3.82, 4.85, 17.8], [-5.9, 6.74, 18.56], [-0.03, 8.76, 18.59], [1.87, 5.59, 6.64], [-7.48, 7.56, 7.17], [-5.61, 9.58, 7.42], [3.74, 4.89, 8.62], [-3.74, 14.32, 9.13], [-7.47, 9.4, 9.5], [1.87, 4.72, 10.68], [3.74, 6.72, 11.29], [-5.61, 8.77, 11.49], [3.74, 5.59, 13.82], [-5.61, 7.63, 14.02], [1.88, 2.47, 14.57], [1.93, 4.95, 15.89], [-7.44, 7.24, 16.21], [-5.59, 9.65, 16.56], [-5.46, 12.12, 18.0], [1.91, 6.87, 18.35], [-7.3, 9.03, 18.57], [-1.87, 5.59, 6.64], [3.74, 7.56, 7.17], [-0.0, 2.4, 7.42], [0.0, 4.89, 8.62], [1.87, 7.14, 9.13], [-1.87, 2.22, 9.5], [-1.87, 4.72, 10.68], [0.0, 6.72, 11.29], [0.0, 1.59, 11.49], [0.0, 5.59, 13.82], [0.0, 0.45, 14.02], [-1.86, 2.45, 14.64], [-1.83, 4.95, 15.84], [3.85, 7.23, 16.21], [0.09, 2.41, 16.64], [0.04, 4.85, 17.99], [-1.9, 6.76, 18.25], [-1.82, 1.77, 18.48], [-2.78, 12.62, 31.84], [-5.92, 5.44, 30.75], [0.37, 0.64, 30.75], [-3.78, 3.82, 30.59], [-1.78, 2.27, 30.58], [1.9, 9.03, 30.92], [-7.44, 6.63, 30.67], [-2.77, 12.62, 29.32], [4.21, 7.26, 29.12], [-0.41, 10.8, 29.12], [1.9, 9.03, 28.86], [-8.65, 7.56, 27.72], [-6.24, 5.71, 27.72], [-1.58, 2.13, 27.57], [-3.96, 3.96, 27.58], [-2.77, 12.62, 26.51], [4.28, 7.2, 26.19], [-0.48, 10.86, 26.19], [1.9, 9.03, 25.95], [-1.29, 1.88, 24.58], [-4.25, 4.22, 24.58], [-8.5, 7.44, 24.59], [-6.39, 5.83, 24.56], [-2.77, 12.62, 24.59], [-2.77, 3.05, 24.58], [1.9, 9.02, 23.21], [-0.45, 10.95, 22.96], [4.27, 7.1, 22.96], [-2.77, 12.62, 22.68], [-3.92, 4.04, 21.63], [-1.64, 2.06, 21.66], [-6.17, 5.85, 21.29], [-8.67, 7.43, 21.2], [1.9, 9.06, 20.4], [-0.14, 11.13, 20.0], [4.01, 6.93, 20.19], [-6.51, 7.83, 31.84], [-4.05, 7.84, 30.75], [2.24, 3.04, 30.75], [-1.91, 6.22, 30.59], [0.09, 4.66, 30.58], [-1.84, 4.24, 30.92], [-5.58, 9.03, 30.67], [-6.51, 7.83, 29.32], [0.47, 2.47, 29.12], [-4.15, 6.01, 29.12], [-1.84, 4.24, 28.86], [-6.78, 9.96, 27.72], [-4.37, 8.1, 27.72], [0.29, 4.52, 27.57], [-2.09, 6.35, 27.58], [-6.51, 7.83, 26.51], [0.54, 2.42, 26.19], [-4.22, 6.07, 26.19], [-1.84, 4.24, 25.95], [0.58, 4.28, 24.58], [-2.39, 6.6, 24.6], [-6.63, 9.84, 24.56], [-4.52, 8.23, 24.57], [-6.51, 7.83, 24.59], [-0.91, 5.44, 24.59], [-1.85, 4.26, 23.19], [-4.18, 6.17, 22.96], [0.51, 2.34, 22.95], [-6.52, 7.82, 22.68], [-2.05, 6.44, 21.61], [0.19, 4.46, 21.65], [-4.34, 8.28, 21.33], [-6.91, 9.81, 21.35], [-1.94, 4.24, 20.15], [-3.92, 6.27, 20.11], [0.12, 2.45, 20.15], [-4.65, 10.22, 31.84], [-2.18, 10.23, 30.75], [4.11, 5.43, 30.75], [-0.04, 8.61, 30.59], [1.96, 7.06, 30.58], [0.03, 6.63, 30.92], [-3.71, 11.42, 30.67], [-4.64, 10.22, 29.32], [2.34, 4.86, 29.12], [-2.28, 8.4, 29.12], [0.03, 6.63, 28.86], [-4.91, 12.35, 27.72], [-2.5, 10.49, 27.72], [2.16, 6.92, 27.57], [-0.22, 8.75, 27.58], [-4.64, 10.23, 26.51], [2.41, 4.81, 26.19], [-2.35, 8.46, 26.19], [0.03, 6.64, 25.95], [2.45, 6.66, 24.59], [-0.51, 9.0, 24.59], [-4.77, 12.23, 24.57], [-2.65, 10.62, 24.57], [-4.64, 10.23, 24.59], [0.97, 7.83, 24.59], [0.03, 6.63, 23.21], [-2.33, 8.54, 23.0], [2.39, 4.73, 22.96], [-4.65, 10.24, 22.67], [-0.17, 8.84, 21.68], [2.09, 6.83, 21.61], [-2.4, 10.76, 21.37], [-4.99, 12.11, 21.33], [-0.02, 6.6, 20.28], [-2.08, 8.71, 20.3], [2.08, 4.62, 20.11]], "largest_force_eV_per_A": 0.05}, "run_times": ["structure search with the learned potential PET-MAD and D3 (180 atoms): 357 s on 16 vCPUs (AMD EPYC).", "r²SCAN+rVV10 relaxation of a slab in our DFT code, 7 runs (72 to 180 atoms): 52 to 1,238 s each on 16 vCPUs (AMD EPYC, Intel Xeon).", "r²SCAN+rVV10 single point of a slab in our DFT code, 3 runs (180 atoms): 334 to 395 s each on 60 vCPUs (AMD EPYC).", "r²SCAN+rVV10 single point of a slab in our DFT code, 4 runs (72 to 108 atoms): 44 to 630 s each on 16 vCPUs (AMD EPYC, Intel Xeon)."]}